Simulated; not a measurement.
{"formula": "La2CuCoO6", "space_group": "R-3", "property": "surface energy and band edges", "of": {"face": "(1 1 -2 0)", "termination": "2 O, with O at 0.89 Å beneath it as cut"}, "method": {"name": "r²SCAN+U (U = 2.3 eV on Co) on a slab", "program": "dft"}, "notes": ["The cut breaks 14.3 La–O (2.44 to 2.74 Å), 4.8 Co–O (1.96 Å) and 4.8 Cu–O (1.97 Å) bonds per nm², for the two new faces together.", "In the slab, the orbitals that have a U started from the crystal's own filling. The free atoms were slightly shaken. The outer ions' other fillings weren't searched, and one may lie lower.", "The slab is bare and stoichiometric. A learned potential (PET-OMat) chose its cut and starting positions, from which r²SCAN+U relaxed it, with its middle held.", "The remaining notes are on the crystal's structure and ground state.", "r²SCAN binds monovalent Cu in oxides too weakly against divalent Cu and the metal, by about 0.1 eV for each Cu atom in our test against measurement. So it makes Cu₂O unstable against CuO and Cu, though the real one is stable.", "r²SCAN+U can choose the wrong magnetic order, or give one to a crystal that really has none."], "caution": "Some of these results are doubtful; see the notes after them.", "structure": {"cell": {"a": 5.54, "c": 13.146}, "sites": [["La", "6c", 0, 0, 0.2498], ["Cu", "3a", 0, 0, 0], ["Co", "3b", 0, 0, 0.5], ["O", "18f", -0.0001, 0.4405, 0.2491]], "relaxed_in": "r²SCAN+U (U = 2.3 eV on Co)", "starting_structure": "a calculated one from the Alexandria database", "slab": {"atoms": 40, "thickness_A": 11.1, "surface_cell": {"a": 5.43, "b": 7.75, "gamma": 91.7}}}, "values": {"surface_energy_J_per_m2": null, "ionisation_energy_eV": null, "electron_affinity_eV": null}, "ground_state": {"method": "r²SCAN+U", "program": "dft", "energy_above_hull_meV_per_atom": 3, "magnetic_order": "ferrimagnetic"}, "notes_on_the_results": {"notes": ["The slab, or the cell that it's set against, may not have kept the crystal's state of spins and orbitals. So its figures are unreliable, and none is given as a value.", "The remaining notes are on the crystal's structure and ground state.", "The crystal has moments on Cu, which has no U, and in our tests on such compounds the gap in r²SCAN+U was typically a third of HSE06's."], "on_the_method": {"known_error": "None applies, since it gives no value."}}, "run_times": {"this_property": ["The learned potential PET-OMat, first guess at the structure, which DFT may not use (10 atoms): 10 s on 4 vCPUs (AMD EPYC).", "The learned potential PET-OMat, screening and relaxations of candidate slabs, 3 runs (at most 96 atoms): from 93 s (1 face) to 3.8 min (13 faces) on 16 vCPUs, summing to 7.2 min.", "r²SCAN+U relaxation in a fixed cell, 6 runs (spin-polarised): from 50 s (10 atoms, 312 k-points, 5 steps) to 10 min (60 atoms, 12 k-points, cell with vacuum, 14 steps) on 16 vCPUs (AMD EPYC), summing to 19 min.", "r²SCAN+U single point, 5 runs (spin-polarised): from 25 s (20 atoms, 192 k-points) to 2.7 min (60 atoms, 24 k-points, cell with vacuum) on 16 vCPUs (AMD EPYC), summing to 5.5 min.", "r²SCAN+U single point (10 atoms, 312 k-points, spin-polarised): 65 s on 4 vCPUs (Intel Xeon).", "r²SCAN+U single point with band energies, 2 runs (10 atoms, bands at 1 k-point, spin-polarised): 15 s (4×4×4 k-mesh) and 22 s (162 k-points) on 4 vCPUs (Intel Xeon).", "HSE06 single point with band energies (10 atoms, 4×4×4 k-mesh, bands at 1 k-point, spin-polarised): 33 s on 16 vCPUs (AMD EPYC).", "Together these used 8.8 vCPU-hours.", "These runs were for 3 cuts of its faces together."]}}